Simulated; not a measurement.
{"formula": "KTl2NpBr8", "space_group": "C2/m", "property": "refractive index and optical absorption", "method": {"name": "r²SCAN+rVV10 by independent particles, moved to HSE06's gap, without excitons, local fields, phonons or spin–orbit coupling", "program": "dft", "known_error": "In our test on PbTe, whose gap spin–orbit coupling nearly closes, this method falsely made it a solar cell of 28% efficiency."}, "notes": ["In a magnet one shift for all transitions is crude, and those within an ion's own shell, which colour many such crystals, are missing. With Tl and Np, spin–orbit coupling could lower the edge by anything from almost nothing to about 1.2 eV, and no value from this spectrum is corrected for that. If p, d or f levels of Tl and Np form a band edge, spin–orbit coupling mixes them, which can brighten a weak or forbidden transition, though not one that parity forbids, and can shrink the spread between polarisations. r²SCAN+rVV10 misplaces the f levels of Np, so the transitions from or to them are unreliable.", "Spin–orbit coupling, which is left out, splits a partly filled f shell, and may change the gap and this spectrum markedly.", "The onsets share the error of HSE06's gap. We have no test on such magnets, and in our tests on four magnetic dioxides of actinides HSE06 missed the measured gap by 0.3 eV on average.", "The remaining notes are on the crystal's structure and ground state.", "A partly filled 5f shell has several states in r²SCAN, and a calculation can end in one that is up to 0.1 eV per atom above the lowest, with another gap and another ranking of the magnetic orders. An order of the 5f electrons can distort a crystal far more here than it really does: in our tests it strained a cubic one by 3.5%.", "The ground state's moments on neptunium are the spins alone, without the orbital moments that spin–orbit coupling brings. The real moments on neptunium, and their order, may be quite different, or they may vanish.", "r²SCAN puts the filled 5f levels of neptunium too high and the empty ones too low, so the real gap may be much wider than r²SCAN's, as it was by 1.5 to 2 eV in our tests of three dioxides.", "r²SCAN+rVV10 can choose the wrong magnetic order, or give one to a crystal that really has none."], "caution": "Some of these results are doubtful; see the notes after them.", "structure": {"cell": {"a": 13.711, "b": 18.485, "c": 9.689, "beta": 133.45}, "sites": [["K", "4g", 0, 0.2502, 0], ["Tl", "4h", 0, 0.1234, 0.5], ["Tl", "4h", 0, 0.3673, 0.5], ["Np", "2a", 0, 0, 0], ["Np", "2b", 0, 0.5, 0], ["Br", "4i", 0.0546, 0, 0.3391], ["Br", "4i", 0.4338, 0, 0.6612], ["Br", "8j", 0.078, 0.23, 0.3908], ["Br", "8j", 0.1855, 0.1068, 0.131], ["Br", "8j", 0.1909, 0.3932, 0.1316]], "relaxed_in": "r²SCAN+rVV10", "starting_structure": "a calculated one from the Alexandria database"}, "values": {"refractive_index_at_long_wavelengths": 2.12, "electronic_permittivity": 4.49, "refractive_index_at_589_nm": 2.12, "refractive_index_at_589_nm_by_polarisation": {"at 66° from c": 2.07, "along b": 2.08, "at 22° from a": 2.21}, "birefringence_at_long_wavelengths": 0.133, "birefringence_at_589_nm": 0.138, "abbe_number": null, "onset_of_direct_absorption_at_1_per_μm_eV": 1.29, "onset_above_band_gap_eV": 0.71, "onset_of_direct_absorption_at_10_per_μm_eV": 1.77, "direct_absorption_at_589_nm_per_μm": 4.0, "efficiency_of_an_ideal_solar_cell_0.5_μm_thick_by_direct_absorption_percent": 10.2}, "ground_state": {"method": "r²SCAN+rVV10", "program": "dft", "energy_above_hull_meV_per_atom": 106, "magnetic_order": "ferromagnetic", "kind_of_order_is_decided_in_this_method": false}, "notes_on_the_results": {"notes": ["Spin–orbit coupling takes much of r²SCAN+rVV10's gap, so this spectrum, which lacks it, may be far from the real one.", "Every transition is moved up by 0.48 eV, which makes the least direct gap 1.21 eV, as in HSE06. The band gap in HSE06 is 0.58 eV, and without a phonon or the flip of a spin nothing is absorbed between the two.", "The transition across r²SCAN+rVV10's least direct gap, at Γ, is weak: its Kane energy 2|p|²/m is 0.07 eV, as a mean over polarisations. No transition at that point up to 3.0 eV higher has a mean Kane energy of 1 eV.", "Some polarisation reaches 1 per μm at 1.23 eV, and at 1.37 eV all of them do, a spread of 0.14 eV. The first polarisation lies along b and the last perpendicular to the ab plane, 90° apart.", "Up to 8 eV, the mean ε₂, smoothed by 0.1 eV, has 5 peaks, of which the lowest in energy and the most prominent are 1.9 at 1.7 eV, 1.6 at 3.3 eV, 2.5 at 4.9 eV and 4.6 at 6.8 eV.", "Light of 589 nm lies above the direct gap, so the index there is the real part of a complex one, which we haven't tested and which can change fast with the wavelength. The mean index rises by 0.2596 from 656 to 486 nm, for an Abbe number of 4.3, which doesn't count, since the crystal absorbs at or near those wavelengths.", "Sunlight (AM1.5G) offers 63.2 mA/cm² above the band gap of 0.58 eV, of which a film 500 nm thick on a mirror, with no reflection at its front, absorbs 36.8 by direct transitions. With only the radiative loss of a perfect absorber with that gap, a film's efficiency would be 10.2%.", "The remaining notes are on the crystal's structure and ground state.", "The crystal's relaxation began in space group P2/m with 12 atoms in the primitive cell, and didn't keep that symmetry.", "The magnetic order is undecided, since the lowest states are too close to rank with confidence."]}, "run_times": {"this_property": ["HSE06 single point with band energies, 2 runs (24 atoms, 12 k-points, bands at 3 k-points, spin-polarised): 13 to 17 min each on 32 vCPUs (Intel Xeon).", "PBEsol+U single point, 2 runs (24 atoms, 4 k-points, spin-polarised): 43 s to 12 min each on 4 vCPUs (Intel Xeon).", "PBEsol+U search for the lowest filling of the orbitals (24 atoms, 4 k-points, spin-polarised, light settings): 7.3 min on 4 vCPUs (Intel Xeon).", "r²SCAN+rVV10 single point with independent-particle optics, 2 runs (24 atoms, 5×5×5 k-mesh, spin-polarised): 7.4 min (1 k-point for the optics, 65 empty bands) and 1.9 h (174 empty bands, k·p interpolation between the k-points) on 16 vCPUs (Intel Xeon).", "Together these used 50 vCPU-hours."]}}